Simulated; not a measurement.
{"title": "Sb dissolved in β-W", "series": ["Guests in β-W, on the host's site", "Sb in elemental metals, on the host's site"], "method": "Plane-wave PAW DFT in our DFT code, in a neutral periodic cell of the ideal crystal, of fixed size, at 0 K, with no zero-point energy or spin–orbit coupling. The learned potential PET-OMat-S 1.0 proposed starting structures, and gives none of the values. r²SCAN relaxed them with quicker settings: a 2×2×2 k-mesh, a smearing of 0.2 eV, coarser grids, larger cores for a host's late metals, and plane waves that fade out around 390 eV. r²SCAN's energies are single points at those structures, on a 5×5×5 mesh (interpolated from a coarser one) with that cutoff at 390 eV and a search for lower electronic and magnetic states, and are extrapolated from a smearing of 0.1 eV to none. PBEsol, RPBE and optB86b-vdW gave single points on the coarse mesh, with spin only where r²SCAN has moments and with those structures stretched to each one's own lattice, and take r²SCAN's correction for the mesh.", "definitions": "A solution energy is that of putting one guest atom in the crystal, and is positive where that costs energy. The guest comes from rhombohedral Sb. A removed host atom joins the host. A relaxation volume is by how much the defect would swell a free crystal, from the cell's pressure. The strain energy is roughly what that swelling would take off the solution energy, and hasn't been taken off. A route's highest saddle includes the making of any vacancy, and so is its activation energy in equilibrium, along its easiest direction. Routes and sites that aren't listed aren't compared, and may be lower.", "known_errors": "These solution energies haven't been checked against measurements. In metals, solutes' activation energies by vacancies were on average 6% off the measured ones, and their differences 74%. That misses our mark for the differences. In tests, a final mesh 1.6 times as dense moved 9 solution energies by 0.03 eV on average (0.9% of their size, and 0.06 eV at most). Cells of twice the size moved 15 solution energies by 0.05 eV on average (1.4% of their size, and 0.19 eV at most). VASP in our DFT code's place moved 9 solution energies by 0.01 eV on average (0.3% of their size, and 0.03 eV at most).", "host": {"name": "β-W", "structure": "A15 (the β phase)", "space_group": "Pm-3n (223)", "r²SCAN lattice constants, Å": [5.054, 5.054, 5.054], "r²SCAN bulk modulus, GPa": 314, "supercell": "128 sites, at least 14.29 Å from their images"}, "sites": {"on the W site": {"solution energy, eV": {"r²SCAN": 1.93, "PBEsol": 1.72, "RPBE": 1.99, "optB86b-vdW": 1.93}, "agreement": "r²SCAN, PBEsol, RPBE and optB86b-vdW put it from 1.72 to 1.99 eV, a spread of 14% of r²SCAN's value.", "in r²SCAN": {"guest's nearest atoms' distances, Å": {"W": [2.87, 2.87, 2.87, 2.87, 2.87, 2.87, 2.87, 2.87, 2.87, 2.87, 2.87, 2.87]}, "guest's Bader charge, e": -0.58, "guest's Bader volume, Å³": 18.9, "guest's moment, μB": 0.0, "relaxation volume, Å³": 2.7, "those distances in the perfect crystal, Å": {"W": [2.83, 2.83, 2.83, 2.83, 2.83, 2.83, 2.83, 2.83, 2.83, 2.83, 2.83, 2.83]}, "guest's distance from the site, Å": 0.0, "largest move of a host atom, Å": 0.04, "strain energy of the fixed cell, eV": 0.0, "atoms around the guest (x y z from it, Å)": "W -2.56 -1.28 0.00; W -2.56 1.28 0.00; W 0.00 -2.56 -1.28; W 0.00 -2.56 1.28; W 2.56 -1.28 0.00; W 2.56 1.28 0.00; W 1.28 0.00 2.57; W 0.00 2.56 -1.28; W -1.28 0.00 -2.57; W 0.00 2.56 1.28; W -1.28 0.00 2.57; W 1.28 0.00 -2.57", "each Wyckoff site's energy over the lowest, with the quicker settings, eV": [["2a", 0.0], ["6c", 0.14]]}}}, "compared": {"each route's highest saddle over the guest on its lowest site, eV": {"by vacancies": {"r²SCAN": 6.28, "PBEsol": 6.09, "RPBE": 5.8, "optB86b-vdW": 5.88}}}, "run_times": ["r²SCAN relaxation of the perfect supercell, in our DFT code (128 atoms): 149 s on 16 vCPUs (AMD EPYC).", "r²SCAN single points at the full cutoff, on the fine mesh with a search for lower electronic states, and on the coarse mesh, in our DFT code (128 atoms): 1,585 s on 16 vCPUs (AMD EPYC).", "single points in PBEsol, RPBE, optB86b-vdW, in our DFT code (128 atoms): 244 s on 8 vCPUs (AMD EPYC).", "relaxations of a reference crystal or molecule in each functional, in our DFT code, 6 runs (1 to 8 atoms): 4 to 56 s each on 8 vCPUs (AMD EPYC, Intel Xeon).", "a search for single sites' forms with the learned potential PET-OMat-S 1.0, which only proposes structures (128 atoms): 95 s on 4 vCPUs (AMD EPYC).", "r²SCAN relaxations of one site, in our DFT code (128 atoms): 553 s on 8 vCPUs (AMD EPYC 9755).", "r²SCAN single points at the full cutoff, on the fine mesh with a search for lower electronic states, and on the coarse mesh, in our DFT code (128 atoms): 40 s on one H100.", "single points in PBEsol, RPBE, optB86b-vdW, in our DFT code (128 atoms): 11 s on one H100."]}